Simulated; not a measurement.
{"step": "CCCCC* → CCC* + C2*", "face": "IrAl(110)", "about": "Part of a survey of atoms and small clusters of C, B, Si and P, some with N or O, which a precursor or co-reactant might leave in the thermal atomic layer deposition of IrAl on itself. The slab was cut from the crystal at rev-vdW-DF2's lattice (a = 3.006 Å), and is 6.5 Å thick, with its lowest 50% of atoms held and Al and Ir outermost. In rev-vdW-DF2 it had the lowest surface energy, by only 1 to 3%, of 8 endings of 5 low-index faces that aren't polar, each in its smallest cell, at chemical potentials midway between those of the film's equilibria with its two neighbouring solids. In rev-vdW-DF2's tests of this slab with Cl, CO and an adatom, a finer k-mesh than the energies' moved an energy of adsorption by up to 0.04 eV (2.2%), a wider cell (where the site was the same) by 0.02 eV (1.0%), and more held layers by 0.08 eV (4.1%), where the percentages are of those energies' mean size.", "method": "Plane-wave PAW DFT in our DFT code. rev-vdW-DF2 made the structures and vibrations, from starts that learned potentials proposed, and r²SCAN+rVV10, optB88-vdW and RPBE are single points on those structures. optB88-vdW is close kin to rev-vdW-DF2, so their agreement shows little, and RPBE has no dispersion, so it binds large fragments too weakly. A star marks what is adsorbed. Each fragment is alone in its cell on a clean face, where a film that grows is crowded and rough. Energies are electronic, with no zero-point energy unless they say so. The slab is Al32Ir32, with its lowest 32 atoms held, in a cell of 1.02 nm² by 22.5 Å, with a dipole correction. Its k-mesh is 2×2 shifted for structures and 3×3 for energies, which are extrapolated from a Gaussian smearing of 0.2 eV. Each energy had a search for lower electronic states. rev-vdW-DF2's also tested for a magnet, and the other methods have spin only where it found one. Wavenumbers are with the slab held still, so by the reduced mass the stretch of a bond to one of its atoms is too low, by up to about half where that atom is much the lighter. Reactants and products are each at their lowest found, and apart, from runs that aren't among those timed here. Atoms count as bonded within 1.22 times the sum of their covalent radii plus 0.1 Å, and hollows of different stacking aren't told apart.", "search": "The learned potential PET-MAD began 18 scans and 40 guesses with the bonds half made, and refined the lowest, which it also tried at 24 other places. Another learned potential climbed from 32 copies of the lowest tops. DFT tried 2 of the lowest paths, and a lower one may exist. Moves between sites and conformers are taken to be faster than the step. One calculator jumped between all these structures, which is the likely cause of any warning on its trajectory's energy.", "known_errors": ["Against 15 barriers of small molecules on Ru, Rh, Ir and NiAl, derived from measurements (three are those of functionals that match molecular beams, one of them RPBE), the mean absolute error was 0.41 eV (46% of the mean size) in rev-vdW-DF2, 0.50 (55%) in r²SCAN+rVV10, 0.35 (39%) in optB88-vdW and 0.16 (18%) in RPBE. On average rev-vdW-DF2 put the 7 from the gas 0.56 eV (77%) too low, the 5 splittings on the surface 0.29 eV (31%) too low and the 3 recombinations 0.28 eV (22%) too high. In rev-vdW-DF2, 29 differences between them of over 0.2 eV (0.87 on average) were 58% off, and 86% had the right sign. So rev-vdW-DF2 missed our pass mark (0.2 eV and 25%, with differences under 50% off and 85% right in sign). RPBE met it. Trends between faces are barely tested. No measured case had a halogen, a precursor or a large ligand, or was on Mo or a silicide.", "No measured case had B, Si, P, a bare cluster or a C–C scission, and the error in an energy of formation grows with each atom.", "A random 162 steps were searched again on PET-MAD alone, about three times as hard and from another seed. In rev-vdW-DF2 its top was over 0.1 eV lower (about 14% of a typical barrier) in 24, and that much higher in 11. Only 10 of the lower ones were converged saddles that lead to the products, and those were at most 0.5 eV lower.", "As a test of the program alone, VASP made r²SCAN+rVV10 single points on the same structures for 1099 steps of smaller fragments without spin. Its barriers differed from our DFT code's by a mean 0.004 eV (0.6% of their mean size), and by at most 0.03."], "outcome": "The top is a saddle that was converged on DFT's forces, with a negative curvature along its mode. DFT relaxations from its two sides gave the structures before and after it. Those could stop at 0.05 eV/Å, so either may be a shelf and no true minimum.", "top_above_the_reactants_eV": {"rev-vdW-DF2": 1.23, "r²SCAN+rVV10": 1.2, "optB88-vdW": 1.25, "RPBE": 1.32, "range": "0.12 eV, 10% of their mean size (0.05 eV without RPBE)"}, "reaction_energy_eV": {"rev-vdW-DF2": -0.06, "r²SCAN+rVV10": -0.25, "optB88-vdW": -0.07, "RPBE": -0.07, "range": "0.19 eV, 169% of their mean size (0.19 eV without RPBE)", "signs": "agree"}, "rates": {"about": "By transition-state theory, at kT/h over the highest in free energy of the top and the two sides, with no tunnelling, diffusion or count of equivalent paths. Where two fragments meet, a constant is per site, and is to be multiplied by both coverages. The adsorbate's atoms vibrate harmonically on a rigid slab, with imaginary modes and those under 50 cm⁻¹ raised to that, which understates the entropy of what is loosely bound.", "°C": [200, 300, 400], "forward": {"rev-vdW-DF2_zero_point_change_to_the_top_eV": -0.03, "rev-vdW-DF2_prefactor_over_the_top_at_300_°C_per_s": "1.6e+12", "log10_rate_constant_per_s": {"rev-vdW-DF2": [-0.5, 1.7, 3.2], "r²SCAN+rVV10": [-0.3, 1.9, 3.4], "optB88-vdW": [-0.8, 1.5, 3.1], "RPBE": [-1.5, 0.9, 2.6], "range": [1.2, 1.0, 0.8], "range_without_RPBE": [0.5, 0.4, 0.3]}}, "backward": {"rev-vdW-DF2_zero_point_change_to_the_top_eV": -0.04, "rev-vdW-DF2_prefactor_over_the_top_at_300_°C_per_s": "3.6e+12", "log10_rate_constant_per_s": {"rev-vdW-DF2": [-0.8, 1.6, 3.2], "r²SCAN+rVV10": [-2.6, 0.1, 2.0], "optB88-vdW": [-1.1, 1.3, 3.0], "RPBE": [-1.8, 0.7, 2.5], "range": [1.8, 1.5, 1.2], "range_without_RPBE": [1.8, 1.5, 1.2]}}}, "in_rev-vdW-DF2": {"apart": {"CCCCC*": "C to 1 Al and 2 Ir (×2); C to 1 Ir; C to 1 Al", "C2*": "C to 2 Al and 1 Ir (×2)", "CCC*": "C to 1 Ir (×2)"}, "along_the_path": {"before": {"eV_against_the_top_on_the_structures_mesh": -0.6, "parting_C3–C4_Å": 1.47, "bonded": "C to 1 Al and 1 Ir (×3); C to 1 Al; C to 2 Al and 1 Ir"}, "top": {"eV_against_the_top_on_the_structures_mesh": 0.0, "parting_C3–C4_Å": 2.02, "bonded": "C to 1 Al and 1 Ir (×3); C to 1 Al; C to 2 Al and 1 Ir"}, "after": {"eV_against_the_top_on_the_structures_mesh": -1.15, "parting_C3–C4_Å": 3.27, "bonded": "C to 1 Al and 1 Ir (×2); C to 2 Al and 1 Ir (×2)"}}, "at_the_top": {"bonds_to_the_slab_Å": {"C1–Ir(s)": [1.91], "C1–Al(s)": [2.33], "C2–Al(s)": [2.54], "C3–Ir(s)": [1.97], "C3–Al(s)": [2.33], "C4–Al(s)": [2.12], "C4–Ir(s)": [2.13], "C5–Ir(s)": [2.0], "C5–Al(s)": [2.11, 2.22]}, "own_bonds_Å": {"C1–C2": 1.3, "C2–C3": 1.36, "C4–C5": 1.33}, "bader_charge_e": -2.18, "bader_charges_e": {"C1": -0.48, "C2": -0.2, "C3": -0.26, "C4": -0.44, "C5": -0.8}, "work_function_eV": {"clean": 5.22, "with_it": 5.27}, "d_band_centre_of_the_bonded_atoms_when_clean_eV": -1.69, "largest_move_of_a_slab_atom_Å": 0.36, "wavenumbers_cm-1": "475i 182 281 331 356 370 424 446 462 526 539 546 1240 1384 1600", "structure_Å": "C1 0.00 0.00 1.41; C2 -0.85 0.79 1.98; C3 -1.39 1.93 1.47; C4 0.07 3.32 1.27; C5 1.31 2.85 1.10; Al(s) -1.79 -0.48 -0.01; Ir(s) 0.97 -0.55 -0.14; Al(s) 0.07 1.94 -0.34; Ir(s) -2.53 2.19 -0.12; Ir(s) -0.86 4.55 -0.20; Al(s) 1.83 4.68 -0.04; Ir(s) 2.68 2.07 -0.12"}}, "run_times": ["a search for a fragment's poses with the learned potential PET-MAD (69 atoms): 384 s on 16 vCPUs (AMD EPYC).", "a search for a step's saddles with the learned potential PET-MAD (69 atoms): 264 s on 16 vCPUs (AMD EPYC).", "rev-vdW-DF2 search for a saddle and its ends in our DFT code, with the learned potential PET-MAD choosing the steps (69 atoms): 272 s on 16 vCPUs (AMD EPYC).", "rev-vdW-DF2 relaxation of a slab in our DFT code (64 atoms): 18 s on 16 vCPUs (AMD EPYC).", "rev-vdW-DF2 single point on a slab in our DFT code, with a search for lower electronic states, 3 runs (64 to 69 atoms): 18 to 173 s each on 16 vCPUs (AMD EPYC).", "r²SCAN+rVV10 single point on a slab in our DFT code, with a search for lower electronic states, 2 runs (64 to 69 atoms): 67 to 129 s each on 16 vCPUs (AMD EPYC, Intel Xeon).", "optB88-vdW single point on a slab in our DFT code, with a search for lower electronic states, 2 runs (64 to 69 atoms): 24 to 94 s each on 16 vCPUs (AMD EPYC, Intel Xeon).", "RPBE single point on a slab in our DFT code, with a search for lower electronic states, 2 runs (64 to 69 atoms): 18 to 29 s each on 16 vCPUs (AMD EPYC).", "searches for saddles and their ends with a learned potential, and not DFT (69 atoms): 11 s on one shared H100.", "rev-vdW-DF2 force constants of an adsorbate by finite differences in our DFT code (69 atoms): 539 s on 16 vCPUs (Intel Xeon)."]}